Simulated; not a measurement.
{"formula": "Y4InSe3", "space_group": "I4/mmm", "property": "relaxed structure and formation energy", "method": {"name": "r²SCAN+rVV10", "program": "dft"}, "notes": ["A learned potential took the relaxation's first steps, and DFT finished it. No distortion of lower symmetry was looked for, except any that an order of spins or orbitals brings, so the crystal may be unstable against one.", "The hull is built from a list of measured and predicted phases of these elements, in the same method. Most of those were relaxed by a learned potential and then loosely by DFT, which in a few left the potential's cell as it was.", "In our tests the cohesive energies of 22 transition metals missed by 0.4 eV per atom on average, and a compound carries its elements' errors in proportion.", "The states at the Fermi level are averaged over about 0.1 eV.", "A label such as Y1 counts that element's sites, in the structure's order.", "The formation energy is relative to hcp Y (ferromagnetic in r²SCAN+rVV10, unlike the real metal; the moments lower that metal by about 40 meV per Y atom), fcc In and trigonal Se.", "Our list of phases has no other structure of this formula, so none was compared."], "structure": {"cell": {"a": 5.866, "c": 11.739}, "sites": [["Y", "4c", 0, 0.5, 0], ["Y", "4e", 0, 0, 0.2529], ["In", "2a", 0, 0, 0], ["Se", "2b", 0, 0, 0.5], ["Se", "4d", 0, 0.5, 0.25]], "relaxed_in": "r²SCAN+rVV10", "before_relaxation": {"source": "a calculated one from the Alexandria database", "space_group": "I4/mmm", "cell": {"a": 5.91, "c": 11.787}, "sites": [["Y", "4c", 0, 0.5, 0], ["Y", "4e", 0, 0, 0.2541], ["In", "2a", 0, 0, 0], ["Se", "2b", 0, 0, 0.5], ["Se", "4d", 0, 0.5, 0.25]]}}, "values": {"formation_energy_eV_per_atom": -1.702, "energy_above_hull_meV_per_atom": 0, "cohesive_energy_eV_per_atom": 5.22, "band_gap_eV": 0.0, "states_at_fermi_level_per_eV_per_atom": 0.25, "unenhanced_sommerfeld_coefficient_mJ_per_K2_per_mol_of_atoms": 0.59, "density_g_per_cm3": 5.82, "volume_Å3_per_atom": 25.25, "magnetic_order": "none", "dimensions_of_bonding": 3, "is_polar": false, "nearest_neighbours_Å": {"Y–Se": 2.9, "Y–In": 2.93}, "neighbours": {"Y1": "2 In at 2.93 Å and 4 Se at 2.93 Å", "Y2": "5 Se (1 at 2.90 and 4 at 2.93 Å) and 1 In at 2.97 Å", "In": "6 Y (4 at 2.93 and 2 at 2.97 Å) [octahedron]", "Se1": "6 Y (2 at 2.90 and 4 at 2.93 Å)", "Se2": "6 Y at 2.93 Å"}, "lowest_mixture_of_other_formulas": [{"formula": "Y5InSe4", "space_group": "I4/m", "share_of_atoms": 0.833, "formation_energy_eV_per_atom": -1.77, "structure_is_from": "Alexandria"}, {"formula": "Y2InSe", "space_group": "Cmcm", "share_of_atoms": 0.167, "formation_energy_eV_per_atom": -1.352, "structure_is_from": "Alexandria"}], "energy_above_that_mixture_meV_per_atom": -2}, "notes_on_the_results": {"notes": ["Through its 4 Se, Y1 shares edges with 4 Y, and corners with 12 Y (Y–Se–Y 90 to 180°). Through its 5 Se, Y2 shares edges with 8 Y, and corners with 9 Y (Y–Se–Y 91 to 180°). That count leaves out In.", "The relaxed crystal is itself among the listed phases, one from Alexandria.", "No lower state came from starting with parallel spins."], "on_the_method": {"known_error": "On compounds with a large volume per atom in our tests, it missed measured formation enthalpies by 0.06 eV per atom and volumes by 1.7% on average. Its competing phases and elements may have used any of our builds. Put on one zero, their energies agreed within 0.13 meV per atom in nine of ten, but about one magnetic run in fifty ended in another state."}}, "run_times": {"relaxation_and_ground_state": ["The learned potential PET-MAD, first guess at the structure, which DFT may not use (8 atoms): 11 s on 4 vCPUs (Intel Xeon).", "r²SCAN+rVV10 single point, 5 runs (8 atoms): from 7 s (144 k-points, light settings) to 14 s (432 k-points) on 4 vCPUs (AMD EPYC), summing to 49 s.", "r²SCAN+rVV10 relaxation (8 atoms, 200 k-points, 5 steps): 8 s on 16 vCPUs (AMD EPYC).", "r²SCAN+rVV10 single point with band energies (8 atoms, 245 k-points, bands at 105 k-points): 9 s on 16 vCPUs (AMD EPYC).", "Together these used 8.5 vCPU-minutes."]}}